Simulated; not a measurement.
{"material": "Ni₅Ga₃ on InAlP₂(001)", "family": "metallic compounds on III–V and II–VI semiconductors", "design": {"semiconductor": "InAlP2", "face": "(001)", "contact": "Ni5Ga3"}, "name": "Ni₅Ga₃ on InAlP₂(001)", "semiconductor": "InAlP2", "semiconductor_face": "(001)", "contact": "Ni5Ga3", "contact_structure": "relaxed from COD 1523251", "contact_space_group": "Cmmm", "spin": "none, so any magnetic order is left out", "terminating_element": null, "segregated_element": null, "method": "Periodic cells of alternating semiconductor and contact, each with two interfaces and its own orientation of the contact, which takes the strain. The learned potential PET-MAD chose each cell's endings and arrangement. Our DFT code then relaxed all but the semiconductor's middle in r²SCAN (PAW, 480 eV). A barrier joins r²SCAN's Fermi level to the bulk's HSE06 band edges through the electrostatic potential in that middle, with spin–orbit coupling in the valence edge. It and the interface energy are means of the cell's two interfaces. The interface energy is against the bulk semiconductor and the strained contact, whose strain energy is the learned potential's, at the chemical potentials given, which are in the middle of any range that is left free, and against the pure element for any added atoms. That with no reservoir has each cell at the potentials that favour it least, of those that the two crystals allow with the difference between the two mixed elements held as given. A relaxation has settled once its forces are under 0.12 eV/Å and the next step promises under 0.03 eV, or once they are under 0.35 eV/Å and two steps have gained under 0.03 eV.", "check_against_measurements": {"summary": "This method failed its comparison with measurements on such contacts. Against 47 published barriers of cleanly laid contacts on III–V crystals, nearly all pure metals and two on an antimony-covered face, it was 0.30 eV off (root mean square), and 0.19 eV too low on average. The difference between two contacts on one crystal was 0.22 eV off, which is worse than the 0.17 eV of predicting none, though the difference between two semiconductors under one metal did beat that. These compounds, the ordered alloys and interface energies are unchecked. So these values are this method's, and aren't known to be a real contact's.", "properties": {}}, "notes": ["with one cell, the barrier is that of the arrangement found, and another search could give a different one", "every interface is clean and at 0 K; the search lets the outer 3 to 4 Å of each crystal mix, which for a reactive metal can take up most or all of the contact, as that may be only 11 Å thick", "the search is short and can miss the lowest arrangement, and the barriers have no image lowering or band bending", "the k-mesh is shifted to leave out the zone's centre, so states at a band's very edge aren't sampled; a negative barrier means that the Fermi level lies in the band, and its size is rough", "VASP supplied the band edges' small steps from the k-mesh to the true extrema, and the spin–orbit shift", "the two mixed elements' chemical potentials differ as the energies of formation of InP and AlP do, or as nearly as the contact allows", "InAlP₂ is an ordered crystal, which stands for the alloy with equal parts"], "caution": "Some of these results are doubtful; see the notes after them.", "electron_barrier_eV": 1.21, "hole_barrier_eV": 1.02, "hse06_band_gap_eV": 2.23, "interface_energy_J_per_m2": 0.78, "interface_energy_with_no_reservoir_J_per_m2": 1.04, "values_are": "means over the cells", "cells_without_a_result": 0, "barrier_standard_error_eV": 0.14, "barrier_standard_error_is": "from the 0.14 eV by which such a contact's cells usually scatter", "chemical_potentials_against_the_elements_eV": {"In": -0.36, "Al": -1.1, "P": -0.36, "Ni": -0.29, "Ga": -0.48}, "cells": [{"contact_face": "(110)", "contact_strains_percent": [6.0, -4.2], "area_angstrom2": 112.7, "formula": "Al28Ga43In28Ni77P62", "electron_barrier_eV": 1.21, "hole_barrier_eV": 1.02, "interface_energy_J_per_m2": 0.78, "rough_electron_barriers_at_the_semiconductors_upper_and_lower_faces_from_the_field_in_its_middle_eV": [1.09, 1.33], "k_mesh": [4, 2, 1], "largest_force_eV_per_angstrom": 0.075, "relaxation_settled": true, "thickest_mixed_layer_angstrom": 0.7, "contact_atoms": 120, "contact_atoms_over_3.6_angstrom_from_the_semiconductors": 67, "structure_from_the_learned_potential": {"lattice_angstrom": [[4.012, 8.024, 0.0], [-12.035, 4.012, 0.0], [1.212, -3.329, 36.043]], "species": ["Ni", "Ni", "Ni", "Ni", "Ni", "Ni", "Ga", "Ga", "Ga", "Ga", "Ga", "Ga", "Ni", "Ni", "Ni", "Ni", "Ni", "Ni", "Ni", "Ni", "Ni", "Ni", "Ni", "Ni", "Ga", "Ga", "Ga", "Ga", "Ga", "Ga", "Ni", "Ni", "Ni", "Ni", "Ni", "P", "P", "P", "Ni", "Ni", "P", "P", "P", "In", "In", "In", "In", "In", "In", "In", "P", "P", "P", "P", "P", "P", "P", "Al", "Al", "Al", "Al", "Al", "Al", "Al", "P", "P", "P", "P", "P", "P", "P", "In", "In", "In", "In", "In", "In", "In", "P", "P", "P", "P", "P", "P", "P", "Al", "Al", "Al", "Al", "Al", "Al", "Al", "P", "P", "P", "P", "P", "P", "P", "In", "In", "In", "In", "In", "In", "In", "P", "P", "P", "P", "P", "P", "P", "Al", "Al", "Al", "Al", "Al", "Al", "Al", "P", "P", "P", "P", "P", "P", "P", "In", "In", "In", "In", "In", "In", "In", "P", "P", "P", "P", "P", "P", "P", "Al", "Al", "Al", "Al", "Al", "Al", "Al", "P", "P", "Ga", "P", "P", "P", "Ni", "P", "P", "Ni", "Ni", "Ni", "Ni", "Ni", "Ni", "Ni", "Ni", "Ni", "Ni", "Ga", "Ga", "Ga", "Ga", "Ga", "Ga", "Ni", "Ni", "Ni", "Ni", "Ni", "Ni", "Ga", "Ni", "Ga", "Ni", "Ga", "Ga", "Ni", "Ni", "Ni", "Ga", "Ga", "Ni", "Ni", "Ni", "Ni", "Ni", "Ni", "Ga", "Ga", "Ga", "Ga", "Ga", "Ga", "Ni", "Ni", "Ni", "Ni", "Ni", "Ni", "Ni", "Ni", "Ni", "Ni", "Ni", "Ni", "Ga", "Ga", "Ga", "Ga", "Ga", "Ga", "Ni", "Ni", "Ni", "Ni", "Ni", "Ni", "Ga", "Ga", "Ga", "Ga", "Ga", "Ga", "Ni", "Ni", "Ni", "Ni", "Ni", "Ni"], "cartesian_positions_angstrom": [[3.205, 7.822, -15.409], [-3.349, 3.922, -15.39], [0.026, 5.866, -15.435], [-9.103, 6.08, -14.933], [-2.583, 9.978, -15.167], [-5.855, 8.039, -14.977], [-7.842, 3.965, -14.781], [-2.004, 1.801, -15.107], [-1.289, 7.842, -14.993], [-4.559, 5.905, -14.847], [1.309, 3.808, -15.066], [-7.132, 10.078, -14.718], [-4.209, 1.809, -14.094], [-1.029, 3.772, -14.134], [2.353, 5.774, -14.129], [0.377, 1.742, -14.077], [-6.788, 5.973, -13.672], [-4.756, 9.961, -13.665], [-8.009, 8.057, -13.525], [-2.187, 5.826, -13.861], [-5.528, 3.846, -13.719], [-10.019, 4.074, -13.522], [1.123, 7.819, -13.835], [-3.537, 7.86, -13.616], [3.491, 7.827, -12.98], [-3.186, 3.844, -12.956], [0.141, 5.674, -12.989], [-9.076, 6.137, -12.575], [-2.533, 9.822, -12.726], [-5.772, 7.985, -12.493], [-7.7, 3.96, -12.376], [-1.076, 7.871, -12.544], [-4.639, 5.873, -12.374], [-1.862, 1.835, -12.479], [-6.769, 10.152, -12.228], [-0.024, 2.997, -12.355], [-8.795, 9.509, -12.116], [-2.676, 6.611, -11.866], [1.701, 4.081, -11.744], [-4.412, 2.188, -11.662], [-5.707, 4.151, -11.492], [0.881, 8.282, -11.619], [-9.586, 3.774, -11.354], [-5.855, 6.442, -9.912], [1.811, 6.16, -9.944], [-10.024, 6.138, -9.916], [-2.047, 2.61, -9.942], [-6.099, 9.548, -9.815], [-1.941, 9.994, -9.691], [-2.073, 5.449, -9.658], [-7.958, 6.05, -8.396], [-0.031, 2.009, -8.391], [-8.131, 10.044, -8.343], [-4.045, 9.991, -8.317], [-0.04, 6.04, -8.236], [-3.919, 2.021, -8.197], [-4.046, 6.024, -8.168], [-8.013, 12.047, -7.059], [-8.026, 4.051, -7.066], [-8.055, 8.033, -7.036], [0.029, 3.979, -7.007], [0.035, 8.039, -6.95], [-3.982, 8.028, -6.935], [-4.054, 4.016, -6.913], [-10.023, 4.019, -5.738], [2.01, 3.998, -5.692], [-6.073, 4.006, -5.68], [-6.038, 8.037, -5.707], [2.05, 8.019, -5.692], [-1.991, 4.011, -5.694], [-1.976, 8.03, -5.668], [-6.018, 10.03, -4.14], [-10.03, 6.018, -4.14], [-2.006, 10.03, -4.14], [-6.018, 6.018, -4.14], [2.006, 6.018, -4.14], [-2.006, 2.006, -4.14], [-2.006, 6.018, -4.14], [-4.012, 10.03, -2.588], [-8.024, 6.018, -2.588], [-4.012, 2.006, -2.588], [-4.012, 6.018, -2.588], [-8.024, 10.03, -2.588], [0.0, 2.006, -2.588], [0.0, 6.018, -2.588], [-8.024, 4.012, -1.294], [-8.024, 8.024, -1.294], [-4.012, 4.012, -1.294], [-4.012, 8.024, -1.294], [0.0, 0.0, -1.294], [0.0, 4.012, -1.294], [0.0, 8.024, -1.294], [-10.03, 4.012, 0.0], [2.006, 4.012, 0.0], [-6.018, 4.012, 0.0], [-6.018, 8.024, 0.0], [2.006, 8.024, 0.0], [-2.006, 4.012, 0.0], [-2.006, 8.024, 0.0], [-6.018, 10.03, 1.552], [-10.03, 6.018, 1.552], [-2.006, 10.03, 1.552], [-6.018, 6.018, 1.552], [2.006, 6.018, 1.552], [-2.006, 2.006, 1.552], [-2.006, 6.018, 1.552], [-4.012, 10.03, 3.104], [-8.024, 6.018, 3.104], [-4.012, 2.006, 3.104], [-4.012, 6.018, 3.104], [-8.024, 10.03, 3.104], [0.0, 2.006, 3.104], [0.0, 6.018, 3.104], [-8.024, 4.012, 4.398], [-8.024, 8.024, 4.398], [-4.012, 4.012, 4.398], [-4.012, 8.024, 4.398], [0.0, 0.0, 4.398], [0.0, 4.012, 4.398], [0.0, 8.024, 4.398], [-10.016, 3.978, 5.725], [1.999, 3.951, 5.659], [-6.034, 3.943, 5.739], [-6.006, 8.029, 5.728], [2.002, 8.035, 5.653], [-2.003, 4.059, 5.652], [-2.008, 8.082, 5.72], [1.954, 5.986, 7.118], [-1.991, 2.048, 7.151], [-1.981, 6.056, 7.213], [-5.984, 5.979, 7.233], [-10.064, 5.991, 7.264], [-5.964, 10.024, 7.348], [-2.066, 10.016, 7.428], [-8.12, 10.112, 8.658], [-8.015, 6.1, 8.757], [-3.96, 5.878, 8.776], [-3.913, 2.007, 8.778], [0.031, 5.961, 8.75], [-0.057, 2.102, 8.787], [-4.059, 9.772, 9.044], [-8.128, 8.149, 9.928], [3.793, 8.076, 9.931], [0.156, 7.977, 9.941], [-3.636, 3.967, 10.108], [0.022, 4.046, 10.218], [-4.006, 7.681, 10.288], [-8.32, 5.102, 10.869], [-10.283, 3.788, 11.151], [-1.875, 8.388, 11.15], [-4.003, 10.35, 11.479], [-9.926, 8.009, 11.454], [1.958, 7.999, 11.517], [-6.654, 8.129, 11.764], [-10.556, 5.966, 11.976], [-5.143, 4.128, 11.861], [-1.818, 4.207, 11.764], [1.324, 5.868, 12.305], [-3.529, 5.644, 12.459], [-4.682, 8.068, 12.52], [-5.714, 2.062, 12.512], [-0.198, 7.865, 12.402], [-1.318, 2.104, 12.347], [-12.016, 4.044, 12.437], [-8.241, 6.636, 12.602], [-6.206, 10.169, 12.689], [-7.107, 4.212, 12.737], [-5.77, 6.092, 13.567], [0.288, 3.733, 13.334], [-2.489, 7.848, 13.554], [-3.424, 1.923, 13.445], [-8.587, 9.856, 13.384], [-9.368, 4.357, 13.607], [-1.159, 5.688, 13.499], [-3.846, 9.964, 13.977], [1.971, 7.846, 13.753], [-4.645, 3.874, 13.994], [-6.946, 8.12, 14.019], [-1.962, 3.495, 14.661], [-0.575, 1.512, 14.587], [-7.821, 5.721, 15.025], [-9.35, 7.496, 14.597], [1.288, 5.487, 14.758], [-3.229, 5.576, 14.918], [-0.084, 7.514, 14.824], [-4.51, 7.686, 15.022], [-1.354, 9.608, 14.98], [-7.39, 11.518, 14.725], [-6.671, 3.659, 15.153], [-5.874, 9.796, 15.281], [-2.766, 1.28, 15.817], [-8.653, 3.47, 16.411], [-2.101, 7.353, 16.047], [0.54, 3.277, 15.78], [-8.254, 9.24, 15.823], [-5.306, 5.402, 16.111], [2.545, 7.22, 16.085], [-3.339, 9.378, 16.457], [-0.772, 5.23, 16.134], [-10.184, 5.224, 15.982], [-6.601, 7.416, 16.441], [-3.999, 3.274, 16.312], [0.306, 7.189, 17.203], [-5.512, 9.386, 17.716], [-2.942, 5.266, 17.398], [-0.372, 1.163, 17.042], [-9.086, 7.134, 16.994], [-6.202, 3.309, 17.538], [1.636, 5.163, 17.207], [-4.241, 7.319, 17.467], [-1.661, 3.202, 17.192], [-7.085, 11.148, 17.132], [-7.506, 5.373, 17.54], [-0.942, 9.267, 17.392], [-2.594, 1.156, 18.245], [-8.391, 3.31, 18.739], [-1.876, 7.232, 18.457], [0.728, 3.119, 18.206], [-7.993, 9.088, 18.224], [-5.14, 5.265, 18.564], [2.738, 7.088, 18.477], [-3.118, 9.229, 18.896], [-0.589, 5.089, 18.59], [-9.991, 5.028, 18.337], [-6.332, 7.278, 18.888], [-3.79, 3.171, 18.744], [0.668, 6.829, 19.594], [-5.262, 9.059, 20.124], [-2.61, 4.911, 19.877], [-0.034, 0.822, 19.486], [-8.676, 6.728, 19.398], [-5.842, 2.955, 19.938], [1.972, 4.79, 19.664], [-3.89, 6.987, 19.922], [-1.327, 2.852, 19.671], [-6.774, 10.837, 19.518], [-7.14, 5.012, 20.065], [-0.577, 8.91, 19.83]]}, "structure_relaxed_in_r2scan": {"lattice_angstrom": [[4.012, 8.024, 0.0], [-12.035, 4.012, 0.0], [1.221, -3.321, 36.081]], "species": ["Ni", "Ni", "Ni", "Ni", "Ni", "Ni", "Ga", "Ga", "Ga", "Ga", "Ga", "Ga", "Ni", "Ni", "Ni", "Ni", "Ni", "Ni", "Ni", "Ni", "Ni", "Ni", "Ni", "Ni", "Ga", "Ga", "Ga", "Ga", "Ga", "Ga", "Ni", "Ni", "Ni", "Ni", "Ni", "P", "P", "P", "Ni", "Ni", "P", "P", "P", "In", "In", "In", "In", "In", "In", "In", "P", "P", "P", "P", "P", "P", "P", "Al", "Al", "Al", "Al", "Al", "Al", "Al", "P", "P", "P", "P", "P", "P", "P", "In", "In", "In", "In", "In", "In", "In", "P", "P", "P", "P", "P", "P", "P", "Al", "Al", "Al", "Al", "Al", "Al", "Al", "P", "P", "P", "P", "P", "P", "P", "In", "In", "In", "In", "In", "In", "In", "P", "P", "P", "P", "P", "P", "P", "Al", "Al", "Al", "Al", "Al", "Al", "Al", "P", "P", "P", "P", "P", "P", "P", "In", "In", "In", "In", "In", "In", "In", "P", "P", "P", "P", "P", "P", "P", "Al", "Al", "Al", "Al", "Al", "Al", "Al", "P", "P", "Ga", "P", "P", "P", "Ni", "P", "P", "Ni", "Ni", "Ni", "Ni", "Ni", "Ni", "Ni", "Ni", "Ni", "Ni", "Ga", "Ga", "Ga", "Ga", "Ga", "Ga", "Ni", "Ni", "Ni", "Ni", "Ni", "Ni", "Ga", "Ni", "Ga", "Ni", "Ga", "Ga", "Ni", "Ni", "Ni", "Ga", "Ga", "Ni", "Ni", "Ni", "Ni", "Ni", "Ni", "Ga", "Ga", "Ga", "Ga", "Ga", "Ga", "Ni", "Ni", "Ni", "Ni", "Ni", "Ni", "Ni", "Ni", "Ni", "Ni", "Ni", "Ni", "Ga", "Ga", "Ga", "Ga", "Ga", "Ga", "Ni", "Ni", "Ni", "Ni", "Ni", "Ni", "Ga", "Ga", "Ga", "Ga", "Ga", "Ga", "Ni", "Ni", "Ni", "Ni", "Ni", "Ni"], "cartesian_positions_angstrom": [[3.223, 7.828, -15.452], [-3.357, 3.923, -15.409], [0.024, 5.856, -15.462], [-9.079, 6.085, -14.937], [-2.572, 9.971, -15.187], [-5.835, 8.031, -14.97], [-7.834, 3.954, -14.779], [-1.99, 1.783, -15.107], [-1.273, 7.829, -14.986], [-4.558, 5.893, -14.82], [1.306, 3.793, -15.109], [-7.128, 10.07, -14.722], [-4.211, 1.818, -14.137], [-1.02, 3.768, -14.147], [2.34, 5.771, -14.191], [0.386, 1.752, -14.074], [-6.809, 5.976, -13.667], [-4.757, 9.953, -13.666], [-8.028, 8.061, -13.53], [-2.152, 5.827, -13.859], [-5.522, 3.841, -13.714], [-9.995, 4.081, -13.526], [1.129, 7.829, -13.813], [-3.539, 7.843, -13.606], [3.494, 7.834, -13.011], [-3.179, 3.851, -12.966], [0.177, 5.649, -13.011], [-9.158, 6.152, -12.58], [-2.522, 9.816, -12.755], [-5.798, 7.996, -12.477], [-7.69, 3.966, -12.376], [-1.08, 7.853, -12.531], [-4.694, 5.889, -12.329], [-1.866, 1.849, -12.486], [-6.788, 10.173, -12.217], [-0.009, 3.011, -12.364], [-8.833, 9.535, -12.171], [-2.689, 6.561, -11.881], [1.688, 4.106, -11.675], [-4.4, 2.177, -11.698], [-5.72, 4.131, -11.473], [0.884, 8.291, -11.599], [-9.564, 3.77, -11.351], [-5.874, 6.455, -9.907], [1.823, 6.111, -9.913], [-10.027, 6.16, -9.882], [-2.062, 2.627, -9.949], [-6.097, 9.517, -9.823], [-1.894, 10.021, -9.672], [-2.079, 5.452, -9.634], [-7.959, 6.044, -8.389], [-0.047, 1.998, -8.391], [-8.122, 10.044, -8.342], [-4.029, 9.984, -8.345], [-0.046, 6.039, -8.234], [-3.898, 2.017, -8.17], [-4.054, 6.024, -8.167], [-8.011, 12.044, -7.049], [-8.031, 4.038, -7.067], [-8.056, 8.032, -7.03], [0.02, 3.972, -7.007], [0.034, 8.029, -6.932], [-3.982, 8.031, -6.943], [-4.054, 4.019, -6.905], [-10.022, 4.016, -5.733], [2.006, 3.998, -5.691], [-6.076, 4.005, -5.679], [-6.035, 8.039, -5.707], [2.052, 8.019, -5.683], [-1.993, 4.013, -5.687], [-1.983, 8.031, -5.664], [-6.018, 10.03, -4.14], [-10.03, 6.018, -4.14], [-2.006, 10.03, -4.14], [-6.018, 6.018, -4.14], [2.006, 6.018, -4.14], [-2.006, 2.006, -4.14], [-2.006, 6.018, -4.14], [-4.012, 10.03, -2.588], [-8.024, 6.018, -2.588], [-4.012, 2.006, -2.588], [-4.012, 6.018, -2.588], [-8.024, 10.03, -2.588], [0.0, 2.006, -2.588], [0.0, 6.018, -2.588], [-8.024, 4.012, -1.294], [-8.024, 8.024, -1.294], [-4.012, 4.012, -1.294], [-4.012, 8.024, -1.294], [0.0, 0.0, -1.294], [0.0, 4.012, -1.294], [0.0, 8.024, -1.294], [-10.03, 4.012, 0.0], [2.006, 4.012, 0.0], [-6.018, 4.012, 0.0], [-6.018, 8.024, 0.0], [2.006, 8.024, 0.0], [-2.006, 4.012, 0.0], [-2.006, 8.024, 0.0], [-6.018, 10.03, 1.552], [-10.03, 6.018, 1.552], [-2.006, 10.03, 1.552], [-6.018, 6.018, 1.552], [2.006, 6.018, 1.552], [-2.006, 2.006, 1.552], [-2.006, 6.018, 1.552], [-4.012, 10.03, 3.104], [-8.024, 6.018, 3.104], [-4.012, 2.006, 3.104], [-4.012, 6.018, 3.104], [-8.024, 10.03, 3.104], [0.0, 2.006, 3.104], [0.0, 6.018, 3.104], [-8.024, 4.012, 4.398], [-8.024, 8.024, 4.398], [-4.012, 4.012, 4.398], [-4.012, 8.024, 4.398], [0.0, 0.0, 4.398], [0.0, 4.012, 4.398], [0.0, 8.024, 4.398], [-10.015, 3.988, 5.725], [2.001, 3.952, 5.658], [-6.034, 3.956, 5.735], [-6.008, 8.033, 5.728], [1.999, 8.036, 5.65], [-2.007, 4.06, 5.648], [-2.009, 8.088, 5.719], [1.946, 5.986, 7.109], [-1.998, 2.047, 7.137], [-2.001, 6.057, 7.204], [-5.984, 5.985, 7.231], [-10.054, 5.999, 7.269], [-5.956, 10.03, 7.337], [-2.074, 10.025, 7.413], [-8.119, 10.146, 8.638], [-8.007, 6.131, 8.775], [-3.972, 5.868, 8.78], [-3.92, 2.007, 8.77], [0.012, 5.967, 8.732], [-0.069, 2.116, 8.76], [-4.056, 9.767, 9.046], [-8.124, 8.198, 9.913], [3.792, 8.103, 9.919], [0.165, 7.977, 9.925], [-3.682, 3.948, 10.107], [0.019, 4.057, 10.184], [-3.988, 7.678, 10.275], [-8.302, 5.112, 10.878], [-10.282, 3.822, 11.129], [-1.854, 8.422, 11.117], [-4.01, 10.326, 11.491], [-9.941, 8.026, 11.421], [1.966, 7.971, 11.499], [-6.668, 8.123, 11.758], [-10.478, 5.994, 12.058], [-5.174, 4.16, 11.876], [-1.838, 4.185, 11.727], [1.314, 5.885, 12.314], [-3.535, 5.627, 12.488], [-4.696, 8.067, 12.51], [-5.708, 2.067, 12.512], [-0.194, 7.87, 12.397], [-1.365, 2.093, 12.38], [-11.994, 4.059, 12.442], [-8.15, 6.592, 12.659], [-6.218, 10.18, 12.682], [-7.115, 4.185, 12.775], [-5.784, 6.093, 13.588], [0.302, 3.717, 13.345], [-2.494, 7.847, 13.539], [-3.45, 1.93, 13.44], [-8.593, 9.855, 13.379], [-9.376, 4.342, 13.626], [-1.152, 5.658, 13.428], [-3.868, 9.964, 13.975], [1.977, 7.865, 13.745], [-4.668, 3.87, 14.028], [-6.925, 8.148, 14.028], [-1.973, 3.488, 14.658], [-0.572, 1.509, 14.602], [-7.838, 5.679, 15.074], [-9.346, 7.475, 14.604], [1.281, 5.483, 14.774], [-3.222, 5.579, 14.924], [-0.087, 7.498, 14.805], [-4.499, 7.68, 15.025], [-1.36, 9.594, 14.995], [-7.392, 11.499, 14.743], [-6.685, 3.632, 15.178], [-5.878, 9.795, 15.316], [-2.79, 1.271, 15.814], [-8.669, 3.477, 16.431], [-2.096, 7.35, 16.056], [0.528, 3.265, 15.784], [-8.275, 9.23, 15.821], [-5.316, 5.388, 16.115], [2.541, 7.214, 16.09], [-3.341, 9.373, 16.478], [-0.77, 5.222, 16.138], [-10.205, 5.217, 15.995], [-6.606, 7.409, 16.438], [-3.991, 3.272, 16.333], [0.306, 7.184, 17.198], [-5.501, 9.387, 17.745], [-2.939, 5.266, 17.414], [-0.387, 1.157, 17.059], [-9.09, 7.117, 16.994], [-6.19, 3.314, 17.563], [1.644, 5.164, 17.236], [-4.238, 7.318, 17.478], [-1.657, 3.205, 17.206], [-7.1, 11.142, 17.15], [-7.496, 5.377, 17.572], [-0.94, 9.27, 17.419], [-2.596, 1.157, 18.249], [-8.38, 3.318, 18.765], [-1.877, 7.238, 18.468], [0.739, 3.122, 18.211], [-7.991, 9.086, 18.229], [-5.128, 5.269, 18.577], [2.743, 7.1, 18.497], [-3.1, 9.24, 18.924], [-0.588, 5.093, 18.604], [-9.99, 5.023, 18.347], [-6.302, 7.285, 18.899], [-3.768, 3.17, 18.774], [0.678, 6.83, 19.597], [-5.252, 9.077, 20.158], [-2.599, 4.914, 19.906], [-0.03, 0.825, 19.506], [-8.654, 6.726, 19.404], [-5.819, 2.965, 19.968], [1.981, 4.789, 19.692], [-3.876, 6.991, 19.952], [-1.31, 2.862, 19.694], [-6.779, 10.84, 19.53], [-7.098, 5.019, 20.082], [-0.569, 8.915, 19.868]]}}], "notes_on_the_results": {"notes": ["in cell 1 the two interfaces together are rich in the semiconductor's anions, as the search could choose among a face's endings and add atoms; a real contact with fewer to draw on could have another barrier", "the search could add or remove atoms at the chemical potentials given, as if from a reservoir, and the interface energy includes what that gained; had the two crystals been their only source, with pure elements left over or the alloy's proportions shifted, the same cells would give 1.04 J/m², or less if those elements reacted in turn", "along (001) this ordered alloy is a stack of pure planes, and the search tried only three of each face's four endings, so which parent compound's layer meets the contact, and a surplus of up to a plane, may come from that limit or from only a slight preference"]}, "run_times": ["structure search with the learned potential PET-MAD (238 atoms): 1,198 s on 16 vCPUs (Intel Xeon).", "r²SCAN relaxation in our DFT code (238 atoms): 169 s on 60 vCPUs (AMD EPYC).", "r²SCAN single point in our DFT code (238 atoms): 591 s on 60 vCPUs (AMD EPYC)."]}